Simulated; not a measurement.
{"formula": "Dy2Se3", "space_group": "Pnma", "property": "electric field gradients and quadrupole couplings", "method": {"name": "r²SCAN", "program": "our DFT code", "known_error": "In our tests on 74 crystals, 83 quadrupole couplings of various elements lay typically 10% from the measured ones, and within 25% four times in five, though small ones can be far off."}, "notes": ["The gradients are for atoms at rest. Vzz is the tensor's principal value of largest size. A site's number counts its element's sites in the structure's order.", "The remaining notes are on the crystal's structure and ground state.", "A real form can lie above another if it is made at high pressure or temperature. DFT can also misrank two forms, as r²SCAN puts rutile above anatase, and hcp Co above bcc.", "Dy is calculated as trivalent, with its 4f electrons held in the core, so their moment and levels are left out. Its PAW file is pslibrary's, regenerated with an added f projector that was set by agreement with VASP."], "caution": "Some of these results are doubtful; see the notes after them.", "values": {"sites": {"Dy1": {"Vzz_1e21_V_per_m2": null}, "Dy2": {"Vzz_1e21_V_per_m2": null}, "Se1": {"Vzz_1e21_V_per_m2": -6.1, "asymmetry": 0.32, "Vzz_axis": "towards a neighbouring Dy"}, "Se2": {"Vzz_1e21_V_per_m2": 3.88, "asymmetry": 0.14, "Vzz_axis": "at 60° to its shortest bond (to Dy)"}, "Se3": {"Vzz_1e21_V_per_m2": -5.0, "asymmetry": 0.15, "Vzz_axis": "towards a neighbouring Dy"}}}, "structure": {"cell": {"a": 11.095, "b": 4.008, "c": 10.974}, "sites": [["Dy", "4c", 0.0128, 0.25, 0.1871], ["Dy", "4c", 0.1931, 0.25, 0.5022], ["Se", "4c", 0.1186, 0.25, 0.944], ["Se", "4c", 0.2741, 0.25, 0.1947], ["Se", "4c", 0.4546, 0.25, 0.8738]], "relaxed_in": "r²SCAN", "starting_structure": "a calculated one from the Materials Project"}, "ground_state": {"method": "r²SCAN", "program": "our DFT code", "energy_above_hull_meV_per_atom": 25, "magnetic_order_without_4f_moments": "none"}, "notes_on_the_results": {"notes": ["In 10²¹ V/m², Vzz comes out as +5.68 (asymmetry 0.44) at Dy1 and −5.76 (asymmetry 0.05) at Dy2. That isn't given as a value, since the 4f electrons are frozen as a round shell, which leaves out their own gradient.", "By Löwdin's projections, Se1's p orbital along the axis of Vzz holds 1.60 electrons, and the two across it 1.55 each on average; Se2's p orbital along the axis of Vzz holds 1.56 electrons, and the two across it 1.58 each on average; Se3's p orbital along the axis of Vzz holds 1.61 electrons, and the two across it 1.55 each on average. These counts move charge from anions to cations, so they compare only between sites with like neighbours, and to about 0.03 electron. In our tests an imbalance of under 0.2 electron followed the gradient poorly.", "The remaining notes are on the crystal's structure and ground state.", "The crystal lies 25 meV per atom above another structure of this formula, one built by analogy with a form of Y₂Se₃, in space group Fddd.", "At its size, the gap in r²SCAN is typically 20 to 40% too narrow, by our tests, and can be under half the real one."]}, "run_times": {"this_property": ["Our DFT code, r²SCAN single point with electric field gradients (20 atoms, 90 k-points): 40 s on 4 vCPUs (AMD EPYC).", "Our DFT code, r²SCAN single point (20 atoms, 90 k-points): 68 s on 4 vCPUs (AMD EPYC).", "Together these used 7.2 vCPU-minutes."]}}